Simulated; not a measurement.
{"formula": "TmCd", "space_group": "Pm-3m", "property": "relaxed structure and ground state", "method": {"name": "revPBE", "program": "our DFT code", "in_general": "The crystal is relaxed with density functional theory in our DFT code, a plane-wave PAW code, using revPBE, a GGA functional, with spin. DFT starts from a learned potential's guess (PET-MAD or PET-OMat) where that lies near the starting structure, and from the starting structure too where the guess goes far. A few collinear magnetic orders are tried wherever a moment survives, and the relaxation keeps the starting symmetry unless such an order lowers it. All this is at 0 K, for perfectly ordered crystals, without zero-point energy, spin–orbit coupling, a Hubbard U or long-range dispersion forces.", "caveats": ["Holding 4f in the core can leave false steps in formation energy against La and Lu, which keep it in the valence. We haven't measured them in revPBE. A frozen 4f shell overstates the lanthanides' contraction. In our r²SCAN tests against measured cells, insulators' volumes were typically 2% too large with Pr or Nd and 1 to 2% too small with Dy to Tm, against 0.5% too large with Y, La or Lu.", "Our PAW files hold the 4f electrons of Tm in the core, as those of a trivalent ion, so its 4f moments and levels are left out unless a method treats that shell by name."]}, "notes": ["Tm is calculated as trivalent, with its 4f electrons held in the core, so their moment and levels are left out. Its PAW file is pslibrary's, regenerated by Quantum ESPRESSO 7.5's atomic code with an added f projector that was set by agreement with VASP.", "Holding 4f in the core can leave false steps in formation energy against La and Lu, which keep it in the valence. We haven't measured them in revPBE. A frozen 4f shell overstates the lanthanides' contraction. In our r²SCAN tests against measured cells, insulators' volumes were typically 2% too large with Pr or Nd and 1 to 2% too small with Dy to Tm, against 0.5% too large with Y, La or Lu."], "values": {"volume_Å3_per_atom": 25.98, "density_g_per_cm3": 8.99, "formation_energy_eV_per_atom": -0.305, "band_gap_eV": 0.0, "magnetic_order_without_4f_moments": "none"}, "structure": {"cell": {"a": 3.731}, "sites": [["Tm", "1a", 0, 0, 0], ["Cd", "1b", 0.5, 0.5, 0.5]], "relaxed_in": "revPBE", "starting_structure": "a measured one from the Crystallography Open Database", "before_relaxation": {"space_group": "Pm-3m", "cell": {"a": 3.645}, "sites": [["Tm", "1a", 0, 0, 0], ["Cd", "1b", 0.5, 0.5, 0.5]]}}, "measured": ["Measured at an unlisted temperature: a = 3.645 Å (Dopovidi Akademii Nauk Ukrains'koi RSR, page 1025, 1966; COD 1524774). The relaxed volume is 7.2% larger."], "notes_on_the_results": {"notes": ["Relaxed TmCd: space group Pm-3m, 2 atoms in the primitive cell, 25.98 Å³ per atom, 8.99 g/cm³", "Neighbours: Tm has 8 Cd at 3.23 Å and 6 Tm at 3.73 Å. Cd has 8 Tm at 3.23 Å and 6 Cd at 3.73 Å.", "Formation energy: −0.305 eV per atom, from hcp Tm (space group P6_3/mmc) and hcp Cd (space group P6_3/mmc).", "Magnetism: no moments. No lower state came from starting with parallel or opposed spins. Tm's 4f moment is left out, since its 4f electrons are held in the core.", "Band gap (revPBE): none, so it is a metal. The density of states at the Fermi level, averaged over about 0.1 eV, is 0.84 per eV per atom."]}, "run_times": {"this_calculation": ["The learned potential PET-OMat, first guess at the structure, which DFT may not use (2 atoms): 10 s on 4 vCPUs (Intel Xeon).", "Our DFT code, revPBE single point, 9 runs: from 1 s (2 atoms, 11×11×11 k-mesh, light settings) to 10 s (4 atoms, 512 k-points, spin-polarised, light settings) on 4 vCPUs, summing to 34 s.", "Our DFT code, revPBE relaxation, 2 runs (2 atoms): 5 s (4,394 k-points, 4 steps) and 13 s (2,048 k-points, 7 steps) on 4 vCPUs.", "Our DFT code, revPBE single point with band energies (2 atoms, 864 k-points, bands at 146 k-points): 2 s on 4 vCPUs (Intel Xeon).", "Together these used 4.3 vCPU-minutes."]}}